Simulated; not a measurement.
{"material": "amorphous Ge₃₆Se₆₄", "family": "selector and phase-change alloys", "design": {"base": "Se", "second": "Ge", "second_percent": 36, "third": null, "third_percent": 0, "fourth": null, "fourth_percent": 0}, "nominal_atomic_percent": {"Ge": 36.0, "Se": 64.0}, "method": "One cell of this glass, which learned potentials quenched from the melt and DFT then relaxed. One cell's values scatter about the glass's. The melts were cooled under a load, which was chosen to bring six trial glasses near their measured densities. So fast a quench leaves more disorder than a real glass has, and the composition may really crystallise or unmix. VASP then calculated the cells in r²SCAN+rVV10 at one k-point, without spin. A cell counts as relaxed if no force is over 0.15 eV/Å. A learned potential proposes how the ions follow a strain or a field, and directions in which it slides are pinned. That can leave one cell's modulus a fifth too high. The moduli are Voigt's averages, an upper bound. Neighbours are counted within 0.4 Å of the sum of their covalent radii but not across four-membered rings, and their means are over the atoms. The mean bond length averages each kind of bond's median. The formation energy is from the elements' crystals and molecules, whose runs had their own cutoff and k-meshes, with no correction. The electrons' responses are plain r²SCAN's. The spectrum is of independent electrons on a finer mesh, with the empty bands raised by HSE06's shift. Tauc's line is fitted where α is 100,000 to 400,000 per cm. The index is at 1550 nm, from that spectrum alone. The index leaves out the defects' absorption, below the Tauc gap or under 0.25 eV in r²SCAN. A nearly gapless cell's index can be a fifth from the others'.", "check_against_measurements": {"summary": "Against measurements on chalcogenide films and glasses, this method's mean error, and its root-mean-square error in a change, were: density 3% low and 4% (32 cases, and 1 with no value); Young's modulus 14% low and 20% (32 cases); index 7% high and 11% (18 cases); dielectric constant κ 4% high and 24% (8 cases, and 2 with no value); Tauc gap 22% low and 29% (27 cases). Over amorphous materials of all sorts, they were 1% high and 2% for 50 bond lengths, and 1% high and 13% for 53 coordination numbers. Between like materials the Tauc gap did no better than predicting no change. There were too few cases to judge dielectric constant κ. No formation energy or thermal conductivity was compared.", "properties": {"density": {"bar": "met", "least_change_taken_as_resolved": "10%"}, "Young's modulus": {"bar": "missed, with an error in a change of 20%, against a bar of 13% and 44% for predicting no change", "least_change_taken_as_resolved": "22%"}, "refractive index": {"bar": "missed, with an error in a change of 11%, against a bar of 3.5% and 22% for predicting no change", "least_change_taken_as_resolved": "13%"}, "mean bond length": {"bar": "missed, with an error in a change of 2.7% among films, against a bar of 2% and 22% for predicting no change", "least_change_taken_as_resolved": "4%"}, "mean coordination number": {"bar": "missed, with an error in a change of 13% (15% among films), against a bar of 10% and 69% for predicting no change", "least_change_taken_as_resolved": "17%"}}, "failed": {"Tauc gap, between like materials": "an error in a change of 29%, against a bar of 9% and 24% for predicting no change"}}, "atoms_in_the_cell": {"Ge": 36, "Se": 64}, "density_g_per_cm3": 4.194, "youngs_modulus_gpa": 16.163, "mean_coordination": 2.72, "mean_bond_length_angstrom": 2.383, "formation_energy_ev_per_atom": -0.2, "static_dielectric_constant": 8.93, "refractive_index": 2.512, "tauc_gap_ev": 1.717, "bulk_modulus_gpa": 12.324, "shear_modulus_gpa": 6.307, "electronic_dielectric_constant": 6.115, "hse06_gap_between_levels_at_gamma_ev": 1.434, "failures": [], "structure_from_the_learned_potential": {"cubic_cell_side_angstrom": 14.466, "positions_angstrom": {"Ge": [[6.669, 14.087, 3.046], [10.535, 9.484, 9.884], [11.8, 11.879, 2.926], [3.522, 3.294, 14.063], [10.678, 2.651, 2.699], [1.601, 10.194, 12.727], [3.306, 11.465, 0.383], [10.452, 8.224, 13.329], [5.81, 8.958, 10.435], [1.353, 2.856, 11.17], [8.181, 8.161, 0.84], [4.495, 13.021, 2.623], [7.61, 5.703, 3.13], [8.958, 4.376, 5.627], [9.069, 3.572, 11.22], [12.533, 3.419, 10.595], [10.515, 12.39, 6.157], [7.596, 10.617, 7.542], [8.38, 11.031, 12.096], [14.231, 2.578, 1.765], [8.508, 13.854, 0.494], [13.687, 8.996, 11.428], [1.5, 6.402, 5.884], [3.924, 1.192, 9.118], [2.595, 5.204, 2.702], [14.098, 6.997, 3.645], [10.373, 3.034, 7.977], [3.395, 11.256, 7.48], [5.208, 6.361, 0.527], [4.035, 8.225, 7.777], [12.536, 9.357, 5.269], [14.124, 12.509, 6.288], [4.437, 14.358, 5.907], [11.049, 1.821, 13.713], [5.619, 2.902, 11.15], [13.236, 0.559, 4.099]], "Se": [[9.382, 1.781, 9.724], [3.944, 7.128, 2.351], [9.227, 8.035, 11.29], [4.069, 9.669, 5.866], [6.174, 7.55, 8.341], [11.06, 13.93, 4.259], [12.246, 12.262, 7.727], [3.296, 13.803, 0.754], [8.261, 12.393, 2.414], [6.402, 0.863, 5.042], [12.702, 2.82, 8.286], [10.37, 10.549, 4.613], [6.692, 4.884, 5.142], [3.384, 3.075, 1.95], [3.765, 5.516, 13.285], [9.726, 5.308, 7.653], [12.279, 8.277, 3.011], [6.203, 8.269, 13.999], [9.979, 5.117, 3.542], [3.497, 9.863, 9.469], [6.796, 4.692, 1.157], [12.541, 1.404, 11.924], [0.113, 0.342, 6.01], [10.63, 11.505, 11.059], [1.284, 10.282, 0.606], [5.278, 1.908, 13.254], [1.372, 8.031, 11.779], [14.099, 0.001, 2.035], [7.036, 4.799, 10.988], [7.653, 8.064, 3.147], [0.397, 5.628, 1.845], [11.973, 3.51, 0.67], [9.589, 9.994, 0.282], [10.885, 14.241, 0.454], [1.074, 11.548, 7.911], [2.573, 14.255, 10.465], [9.55, 2.108, 5.957], [12.85, 2.91, 4.036], [8.844, 2.576, 13.332], [12.657, 8.455, 9.414], [4.866, 10.771, 2.001], [2.982, 13.257, 4.444], [13.976, 11.33, 4.22], [6.222, 1.194, 9.603], [10.895, 5.071, 11.055], [3.768, 11.125, 12.548], [6.955, 11.092, 9.92], [12.771, 8.003, 13.383], [3.464, 3.517, 10.064], [9.643, 9.206, 7.746], [2.18, 6.749, 8.089], [8.552, 12.986, 7.147], [7.347, 1.251, 1.496], [13.67, 5.874, 5.731], [1.473, 8.288, 4.44], [5.02, 12.962, 7.755], [14.261, 11.285, 11.652], [7.552, 13.327, 12.908], [0.022, 4.761, 10.888], [1.457, 2.286, 13.458], [2.795, 4.627, 4.983], [0.668, 1.001, 9.818], [3.284, 1.715, 6.916], [9.583, 6.402, 0.096]]}}, "structure_relaxed_by_dft": {"cubic_cell_side_angstrom": 14.481, "positions_angstrom": {"Ge": [[6.641, 14.141, 2.939], [10.48, 9.376, 9.861], [11.502, 11.904, 2.874], [3.606, 3.444, 14.132], [10.703, 2.665, 2.785], [1.578, 10.266, 12.568], [3.232, 11.529, 0.334], [10.521, 8.217, 13.33], [5.481, 9.072, 10.527], [1.599, 3.135, 11.148], [8.267, 8.233, 0.888], [4.415, 13.154, 2.617], [7.698, 5.783, 3.228], [9.023, 4.447, 5.773], [9.106, 3.633, 11.308], [12.631, 3.487, 10.715], [10.477, 12.291, 6.203], [7.496, 10.618, 7.559], [8.292, 10.94, 12.114], [14.274, 2.504, 1.905], [8.521, 13.875, 0.355], [13.699, 8.957, 11.289], [1.325, 6.434, 5.901], [4.275, 0.544, 8.985], [2.595, 5.245, 2.766], [14.013, 7.028, 3.525], [10.475, 3.058, 8.104], [3.597, 10.939, 6.632], [5.288, 6.458, 0.648], [3.899, 7.928, 7.893], [12.463, 9.323, 5.098], [14.142, 12.223, 6.196], [4.525, 0.076, 5.943], [11.123, 1.844, 13.789], [5.507, 3.105, 11.132], [13.158, 0.432, 4.222]], "Se": [[9.509, 1.809, 9.861], [3.985, 7.164, 2.475], [9.232, 7.939, 11.346], [4.253, 8.559, 5.71], [5.831, 7.116, 8.9], [10.931, 13.929, 4.356], [12.268, 11.958, 7.655], [3.223, 13.871, 0.7], [8.211, 12.412, 2.274], [6.49, 0.932, 4.919], [12.81, 2.887, 8.393], [10.216, 10.504, 4.592], [6.787, 5.061, 5.289], [3.507, 3.169, 2.006], [3.891, 5.673, 13.39], [9.801, 5.332, 7.82], [12.202, 8.28, 2.787], [6.265, 8.368, 14.09], [10.05, 5.167, 3.668], [3.539, 9.984, 9.102], [6.888, 4.76, 1.268], [12.642, 1.452, 12.015], [0.024, 0.103, 6.108], [10.579, 11.383, 11.051], [1.204, 10.333, 0.441], [5.318, 2.07, 13.25], [1.416, 8.085, 11.64], [14.052, 14.414, 2.147], [7.119, 4.891, 11.071], [7.697, 8.135, 3.197], [0.417, 5.596, 1.801], [12.075, 3.497, 0.787], [9.731, 10.011, 0.291], [10.902, 14.279, 0.499], [1.174, 11.014, 7.45], [2.662, 14.393, 10.629], [9.605, 2.163, 6.074], [12.891, 2.818, 4.154], [8.942, 2.677, 13.454], [12.595, 8.35, 9.327], [4.655, 10.841, 2.096], [2.967, 13.631, 4.429], [13.785, 11.306, 4.008], [6.331, 1.368, 9.76], [10.951, 5.121, 11.13], [3.734, 11.254, 12.496], [6.891, 11.103, 9.946], [12.848, 8.01, 13.313], [3.551, 4.117, 10.187], [9.48, 9.107, 7.766], [1.832, 6.699, 8.164], [8.542, 12.963, 7.219], [7.353, 1.252, 1.376], [13.506, 5.891, 5.589], [1.376, 8.28, 4.395], [5.123, 13.14, 7.779], [14.224, 11.274, 11.456], [7.674, 13.372, 12.746], [0.028, 4.899, 10.994], [1.547, 2.516, 13.447], [2.68, 4.658, 5.055], [0.908, 1.244, 9.85], [3.434, 1.805, 7.156], [9.619, 6.425, 0.134]]}}, "run_times": ["melt and quench on a learned NEP in LAMMPS, and an anneal on PET-MAD-S 1.6, 6 runs (100 atoms): 1,339 to 1,362 s each on 4 vCPUs (AMD EPYC).", "r²SCAN+rVV10 relaxation in VASP, 6 runs (100 atoms): 632 to 1,674 s each on 16 vCPUs (AMD EPYC, Intel Xeon).", "r²SCAN response to a field in VASP, 4 runs (100 atoms): 1,299 to 1,549 s each on 16 vCPUs (AMD EPYC).", "r²SCAN+rVV10 force constants in VASP, 4 runs (100 atoms): 442 to 627 s each on 16 vCPUs (AMD EPYC, Intel Xeon).", "r²SCAN+rVV10 elastic constants in VASP, 6 runs (100 atoms): 721 to 1,380 s each on 16 vCPUs (AMD EPYC, Intel Xeon).", "HSE06 levels in VASP, 4 runs (100 atoms): 138 to 206 s each on 16 vCPUs (AMD EPYC).", "r²SCAN optical spectrum in VASP, 4 runs (100 atoms): 346 to 585 s each on 16 vCPUs (AMD EPYC, Intel Xeon)."]}